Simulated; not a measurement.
{"formula": "Gd5Sb3", "space_group": "P6_3/mcm", "property": "Mössbauer parameters", "of": {"nucleus": "155Gd"}, "method": {"name": "r²SCAN+rVV10", "program": "dft", "known_error": "In our tests its isomer shifts missed 17 measured ones by 0.02 mm/s on average, of a range of 0.7."}, "notes": ["The parameters are for atoms at rest. Velocities are for the γ ray of 86.5 keV. The coupling is eQVzz, for the ground level's tabulated quadrupole moment Q of +1270 mb (Stone, IAEA, INDC(NDS)-0833, 2021). A site's number counts its element's sites in the structure's order.", "The isomer shift is against a source in SmPd₃, from the density at the nucleus by a straight line that is fitted to the measured shifts of 17 sites. Thirteen of those sites are in closely related silicides, and none is in an oxide. In our tests on three metals, Vzz was 0.4 to 1.6 times the measured one.", "Spin–orbit coupling is left out, which can move the gradients at and beside Gd and Sb. In our tests it moved some heavy elements' by next to nothing, and Bi's in Bi₂Se₃ by over half.", "The gradients are those of the magnetic state, whose order, uneven filling of the orbitals or slight distortion can give a site a gradient or an asymmetry that the structure's symmetry forbids."], "caution": "The crystal's structure or ground state is in some doubt; see the notes after the results.", "structure": {"cell": {"a": 9.074, "c": 6.347}, "sites": [["Gd", "4d", "1/3", "2/3", 0], ["Gd", "6g", 0.2513, 0, 0.25], ["Sb", "6g", 0.6132, 0, 0.25]], "relaxed_in": "r²SCAN+rVV10", "starting_structure": "a calculated one from the Open Quantum Materials Database"}, "values": {"sites": {"Gd1": {"isomer_shift_mm_per_s": 0.46, "quadrupole_coupling_mm_per_s": 1.59, "Vzz_1e21_V_per_m2": 3.6, "asymmetry": 0, "Vzz_axis": "along c (towards a neighbouring Gd)"}, "Gd2": {"isomer_shift_mm_per_s": 0.49, "quadrupole_coupling_mm_per_s": -3.37, "Vzz_1e21_V_per_m2": -7.67, "asymmetry": 0.38, "Vzz_axis": "at right angles to c (towards a neighbouring Sb)"}}, "mean_isomer_shift_mm_per_s": 0.48}, "ground_state": {"method": "r²SCAN+rVV10", "program": "dft", "energy_above_hull_meV_per_atom": 4, "magnetic_order": "ferromagnetic"}, "notes_on_the_results": {"notes": ["At Gd1, a coarser mesh of k-points changes the quadrupole coupling by 0.14 mm/s.", "No hyperfine field is given, since in our tests at Eu and Gd its contact part was 3 to 8 times the whole measured field.", "The remaining notes are on the crystal's structure and ground state.", "r²SCAN+rVV10 can choose the wrong magnetic order in a metal."]}, "run_times": {"this_property": ["r²SCAN+rVV10 single point with electric field gradients, 2 runs (16 atoms, spin-polarised): 93 s (288 k-points) and 2.0 min (490 k-points) on 16 vCPUs (AMD EPYC)."]}}